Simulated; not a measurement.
{"formula": "CaAu2Al5", "space_group": "Immm", "property": "Bader charges", "method": {"name": "r²SCAN, with Bader's analysis of the density", "program": "our DFT code", "known_error": "In our tests on over 100 crystals, our DFT code's and VASP's mean charges of an element differed by 0.01 e in the median, and by about 0.3 e at most, in perchlorates, where our DFT code's match a calculation with all the electrons."}, "notes": ["Sites are numbered by element in the order of the structure's list, and are given only where an element's atoms differ by 0.05 e or more.", "A Bader charge is not an oxidation state: in a salt it's usually smaller, and in an alloy it also counts how the atoms share the space.", "Our own script averages the atoms' charges, and gives any maximum of the density on a bond between two like atoms of a non-metal or metalloid to those atoms.", "Electrons between the atoms, as in an electride, count as an atom's unless the density has a maximum there.", "The values leave out spin–orbit coupling."], "structure": {"cell": {"a": 4.064, "b": 7.524, "c": 9.856}, "sites": [["Ca", "2a", 0, 0, 0], ["Au", "4j", 0.5, 0, 0.2444], ["Al", "2d", 0.5, 0, 0.5], ["Al", "8l", 0, 0.1865, 0.3546]], "relaxed_in": "r²SCAN", "starting_structure": "a calculated one from the Open Quantum Materials Database"}, "values": {"mean_charges_e": {"Ca": 1.43, "Au": -3.5, "Al": 1.11}, "charges_of_unlike_sites_e": {"Al1": 1.02, "Al2": 1.14}, "mean_basin_volumes_Å3": {"Ca": 14.3, "Au": 37.0, "Al": 12.5}}, "ground_state": {"method": "r²SCAN", "program": "our DFT code", "energy_above_hull_meV_per_atom": 26, "magnetic_order": "none"}, "run_times": {"this_property": ["Our DFT code, r²SCAN single point with Bader charges (8 atoms, 576 k-points): 34 s on 4 vCPUs (AMD EPYC)."]}}